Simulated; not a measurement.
{"formula": "CeUPo4", "space_group": "Imm2", "property": "band gap", "method": {"name": "HSE06, without phonons or spin–orbit coupling", "program": "dft", "known_error": "In our tests HSE06 left no gap in two magnets that are measured to have one of about 1 eV or more."}, "notes": ["The calculation keeps the crystal's symmetry, so it could miss a gap that needs orbitals or charges to order, or atoms to pair.", "The remaining notes are on the crystal's structure and ground state.", "Nearly all the compounds of Po from which the hull is built are copies of like elements' compounds, so a missing competing phase is likelier than usual.", "r²SCAN leaves the 4f electron of trivalent Ce at the Fermi level, which can make an insulator a metal. A partly filled 4f shell has several states in r²SCAN, and a calculation can end in one that is up to 0.1 eV per atom above the lowest.", "A partly filled 5f shell has several states in r²SCAN, and a calculation can end in one that is up to 0.1 eV per atom above the lowest, with another gap and another ranking of the magnetic orders. In our tests, r²SCAN's volumes for metals with moments on uranium ran from 4% too small to 7% too large.", "DFT can miss strong correlation in the 5f bands of uranium, so the real states at the Fermi level may be quite different.", "r²SCAN+rVV10 can give a metal moments that are too large, or that the real one lacks, and can choose the wrong order."], "caution": "Some of these results are doubtful; see the notes after them.", "values": {"band_gap_eV": 0.0}, "structure": {"cell": {"a": 4.41, "b": 6.386, "c": 14.802}, "sites": [["Ce", "2a", 0, 0, 0], ["U", "2a", 0, 0, 0.2799], ["Po", "2b", 0, 0.5, 0.3415], ["Po", "2b", 0, 0.5, 0.9356], ["Po", "4d", 0, 0.2523, 0.6448]], "relaxed_in": "r²SCAN+rVV10", "starting_structure": "a guess, made by putting other elements into another crystal's structure, with its cell estimated from like compounds, by learned potentials and a fit to DFT's volumes"}, "ground_state": {"method": "r²SCAN+rVV10", "program": "dft", "energy_above_hull_meV_per_atom": 16, "band_gap_eV": 0.0, "band_gap_with_spin_orbit_eV": 0.0, "magnetic_order": "antiferromagnetic", "kind_of_order_is_decided_in_this_method": false}, "notes_on_the_results": {"notes": ["HSE06's state is the lower of two that were found with the d or f orbitals filled differently, by 15 meV per atom.", "The remaining notes are on the crystal's structure and ground state.", "Two compounds that might be among its lowest competing phases, U₁₁Po₂₀ (structure by analogy, space group P4, with 31 atoms in its primitive cell) and Ce₁₀Po₁₉ (structure by analogy, space group P4_2/n, with 58 atoms in its primitive cell), went uncalculated, so the energy above the hull may be too low.", "The ground state's moments on uranium are the spins alone, without the orbital moments that spin–orbit coupling brings. The real moments on uranium, and their order, may be quite different, and in many such metals they vanish.", "The magnetic order is undecided, since the lowest states are too close to rank with confidence.", "In its magnetic order, a distortion shifts atoms by up to 0.03 Å, which is averaged out in the structure that is given."]}, "run_times": {"this_property": ["HSE06 single point with band energies, with its SCF unconverged (12 atoms, 36 k-points, bands at 7 k-points, spin-polarised): 4.3 min on 16 vCPUs (Intel Xeon).", "HSE06 single point with band energies (12 atoms, 36 k-points, bands at 7 k-points, spin-polarised): 4.6 h on 16 vCPUs (Intel Xeon).", "HSE06 single point with band energies (12 atoms, 36 k-points, bands at 7 k-points, spin-polarised): 6.2 h on 32 vCPUs (Intel Xeon).", "PBEsol+U single point, 3 runs (12 atoms, 12 k-points, spin-polarised): 95 s to 3.5 min each on 4 vCPUs (Intel Xeon), summing to 6.8 min.", "PBEsol+U search for the lowest filling of the orbitals (12 atoms, 12 k-points, spin-polarised, light settings): 19 min on 4 vCPUs (Intel Xeon).", "PBEsol+U single point, with its SCF unconverged (12 atoms, 12 k-points, spin-polarised): 2.7 min on 4 vCPUs (Intel Xeon).", "Together these used 275 vCPU-hours."]}}